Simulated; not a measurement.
{"formula": "Pd2PtAu3", "space_group": "P-1", "property": "Bader charges", "method": {"name": "r²SCAN, with Bader's analysis of the density", "program": "our DFT code", "known_error": "In our tests on over 100 crystals, our DFT code's and VASP's mean charges of an element differed by 0.01 e in the median, and by about 0.3 e at most, in perchlorates, where our DFT code's match a calculation with all the electrons."}, "notes": ["A Bader charge is not an oxidation state: in a salt it's usually smaller, and in an alloy it also counts how the atoms share the space.", "Our own script averages the atoms' charges, and gives any maximum of the density on a bond between two like atoms of a non-metal or metalloid to those atoms.", "Electrons between the atoms, as in an electride, count as an atom's unless the density has a maximum there.", "The values leave out spin–orbit coupling."], "values": {"mean_charges_e": {"Pd": 0.1, "Pt": -0.11, "Au": -0.03}, "mean_basin_volumes_Å3": {"Pd": 14.9, "Pt": 16.9, "Au": 16.9}}, "structure": {"cell": {"a": 4.898, "b": 6.365, "c": 6.992, "alpha": 68.2, "beta": 90.06, "gamma": 75.27}, "sites": [["Pd", "2i", 0.1212, 0.3781, 0.3726], ["Pd", "2i", 0.3721, 0.1335, 0.1236], ["Pt", "2i", 0.2077, 0.617, 0.9608], ["Au", "2i", 0.0459, 0.1209, 0.7941], ["Au", "2i", 0.2939, 0.8743, 0.5436], ["Au", "2i", 0.4605, 0.3711, 0.7111]], "relaxed_in": "r²SCAN", "starting_structure": "a calculated one from the Alexandria database"}, "ground_state": {"method": "r²SCAN", "program": "our DFT code", "energy_above_hull_meV_per_atom": 32, "magnetic_order": "none"}, "run_times": {"this_property": ["Our DFT code, r²SCAN single point with Bader charges (12 atoms, 480 k-points): 26 s on 16 vCPUs (AMD EPYC)."]}}